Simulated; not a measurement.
{"material": "amorphous HfTiO₄ on InAlAs₂", "family": "amorphous insulators on silicon, germanium and other cubic channels", "design": {"channel": "InAlAs2", "host": "Ti", "guest": "Hf", "share": 0.5, "nitrogen": 0}, "what": "one cell of amorphous HfTiO₄", "formula": "Hf17Ti17O68", "method": "Quenched from the melt with the learned potential PET-MAD, which also gave the vibrations, and relaxed with its cell in r²SCAN (our DFT code). The gap with vibrations is from one snapshot, so its difference from the gap at rest is noisy. A gap is at Γ. It passes over one filled level for every 20 anions, and up to as many empty ones that are spread over fewer than ten atoms. The optical permittivity is from r²SCAN in VASP.", "check_against_measurements": {"summary": "This method failed its check, against internal photoemission from one group on 12 channels and photoemission from seven groups on silicon. Between channels, a change in the insulator's conduction edge over the channel's valence edge was 0.68 eV off (root mean square), where 0.5 was allowed and predicting no change gives 0.70. A change of insulator was 0.69 eV off for electrons, against 0.64, and 0.87 for holes, against 0.92. Without silica, both were about twice as far off as predicting no change. Against internal photoemission, the conduction edges of insulators other than silica lay 0.5 eV too low on silicon, on average, and 0.5 eV too high on germanium. Barriers for holes were 0.7 eV too high on average, and Al₂O₃'s and HfO₂'s on silicon 0.9 to 2.3 eV too high. Nine of the alloy channels weren't compared, SiGe among them. The channel's gap, which the barrier for electrons subtracts, is unchecked, as are the density, the permittivity and the bonds.", "properties": {}}, "caveats": ["By our own rule, a cell is partly crystallised if its cations' strongest Bragg peak is over half a perfect crystal's. Glassy ones have 0.15 to 0.4 of it, and some lie between.", "The hybrid's gaps of these glasses can miss those of real films by about 2 eV either way. Silica's is 9.9 eV against a measured 8.9 (Afanas'ev and Stesmans, 2000)."], "quench_ps": 14.1, "partly_crystallised": false, "density_g_cm3": 6.199, "optical_permittivity_zz": 4.474, "gap_ev": {"r2scan": 3.304, "hse06": 4.496, "dielectric_dependent_pbe0": 5.011, "dielectric_dependent_pbe0_with_vibrations": 5.129}, "cations": {"Hf": {"anions_around": 6.294, "median_bond_angstrom": 2.103}, "Ti": {"anions_around": 5.353, "median_bond_angstrom": 1.939}}, "largest_force_left_ev_angstrom": 0.051, "structure_from_learned_potential": {"lattice_angstrom": [[10.954, 0.0, 0.0], [0.0, 10.954, 0.0], [0.0, 0.0, 10.954]], "sites_fractional": [["O", 0.5485, 0.8436, 0.7533], ["Hf", 0.7645, 0.0182, 0.0408], ["Hf", 0.1164, 0.2697, 0.9278], ["Hf", 0.7436, 0.5791, 0.0301], ["O", 0.5417, 0.3095, 0.8041], ["O", 0.8943, 0.2298, 0.6568], ["O", 0.1498, 0.9281, 0.0573], ["Hf", 0.2403, 0.7898, 0.987], ["Hf", 0.5956, 0.0492, 0.5826], ["Ti", 0.4628, 0.7738, 0.6227], ["O", 0.9245, 0.6191, 0.4935], ["O", 0.2628, 0.3041, 0.8097], ["Hf", 0.868, 0.0803, 0.7548], ["Ti", 0.1583, 0.584, 0.1693], ["O", 0.6871, 0.4284, 0.9288], ["O", 0.6379, 0.6494, 0.882], ["O", 0.3268, 0.2887, 0.5281], ["O", 0.8575, 0.6888, 0.9196], ["Ti", 0.4782, 0.2689, 0.4183], ["O", 0.9422, 0.0308, 0.0875], ["Ti", 0.3786, 0.1764, 0.1081], ["Hf", 0.7298, 0.8013, 0.8226], ["O", 0.1182, 0.8545, 0.8404], ["O", 0.7564, 0.1496, 0.9029], ["O", 0.42, 0.5321, 0.2618], ["O", 0.933, 0.9632, 0.6366], ["O", 0.4694, 0.331, 0.0788], ["O", 0.5462, 0.2269, 0.573], ["O", 0.1399, 0.0767, 0.2735], ["Hf", 0.9152, 0.8195, 0.5287], ["O", 0.7194, 0.4722, 0.6639], ["O", 0.2007, 0.6139, 0.331], ["Ti", 0.9077, 0.2072, 0.4966], ["O", 0.2677, 0.8476, 0.337], ["O", 0.2127, 0.5655, 0.6543], ["O", 0.0803, 0.6802, 0.0514], ["O", 0.7483, 0.7165, 0.1596], ["Hf", 0.1982, 0.2319, 0.3881], ["O", 0.7867, 0.7459, 0.6588], ["O", 0.2354, 0.4573, 0.0985], ["O", 0.7587, 0.113, 0.4846], ["O", 0.0409, 0.1146, 0.8585], ["Ti", 0.5914, 0.4747, 0.281], ["O", 0.572, 0.5462, 0.1156], ["O", 0.3583, 0.2479, 0.2866], ["O", 0.7491, 0.7952, 0.4328], ["Hf", 0.7038, 0.1337, 0.3005], ["O", 0.0633, 0.1408, 0.4873], ["O", 0.4998, 0.9031, 0.5153], ["Hf", 0.3213, 0.4926, 0.5187], ["O", 0.0015, 0.5287, 0.2476], ["O", 0.4044, 0.4516, 0.6853], ["Ti", 0.153, 0.7363, 0.7047], ["O", 0.4064, 0.5183, 0.9103], ["O", 0.4074, 0.0332, 0.1787], ["O", 0.5447, 0.0914, 0.389], ["O", 0.9074, 0.3725, 0.4443], ["O", 0.6878, 0.1698, 0.1187], ["O", 0.7077, 0.0013, 0.7141], ["Hf", 0.6211, 0.2632, 0.9657], ["O", 0.5035, 0.7972, 0.2864], ["O", 0.563, 0.6367, 0.635], ["O", 0.6663, 0.5834, 0.3713], ["O", 0.3065, 0.684, 0.127], ["O", 0.3189, 0.7845, 0.6921], ["Ti", 0.4974, 0.9725, 0.8699], ["Ti", 0.2626, 0.4926, 0.804], ["Ti", 0.0381, 0.9639, 0.9448], ["Ti", 0.3574, 0.6879, 0.3114], ["O", 0.482, 0.1254, 0.9654], ["O", 0.9718, 0.9046, 0.3805], ["Hf", 0.5819, 0.4988, 0.7788], ["Ti", 0.0128, 0.6072, 0.9045], ["O", 0.7089, 0.9593, 0.2238], ["Hf", 0.4062, 0.2488, 0.7018], ["O", 0.2932, 0.0609, 0.4478], ["Hf", 0.7305, 0.6056, 0.5484], ["O", 0.4891, 0.4328, 0.4414], ["O", 0.3859, 0.6646, 0.4771], ["Hf", 0.4147, 0.9613, 0.3438], ["O", 0.9807, 0.2698, 0.0569], ["O", 0.6386, 0.9136, 0.9563], ["Ti", 0.4098, 0.493, 0.079], ["O", 0.209, 0.6451, 0.8673], ["O", 0.1092, 0.8135, 0.5585], ["O", 0.0748, 0.3008, 0.2613], ["O", 0.2268, 0.19, 0.0463], ["O", 0.4564, 0.0701, 0.7228], ["O", 0.8698, 0.9302, 0.892], ["Ti", 0.0167, 0.1515, 0.1947], ["O", 0.766, 0.4359, 0.182], ["O", 0.9205, 0.4979, 0.0209], ["O", 0.1571, 0.4165, 0.4586], ["Ti", 0.9237, 0.4033, 0.1574], ["Ti", 0.0103, 0.4954, 0.4165], ["Hf", 0.1384, 0.9512, 0.4227], ["O", 0.8839, 0.1722, 0.2951], ["O", 0.38, 0.8905, 0.9349], ["O", 0.6173, 0.3026, 0.3156], ["O", 0.0957, 0.4473, 0.8681], ["O", 0.0097, 0.6568, 0.7449], ["Ti", 0.6799, 0.7956, 0.2813]]}, "structure_after_r2scan": {"lattice_angstrom": [[11.044, 0.234, 0.06], [0.234, 10.991, 0.104], [0.06, 0.104, 10.899]], "sites_fractional": [["O", 0.5469, 0.845, 0.7521], ["Hf", 0.7633, 0.0111, 0.0394], ["Hf", 0.1153, 0.2678, 0.9167], ["Hf", 0.7464, 0.5707, 0.0265], ["O", 0.544, 0.3102, 0.8014], ["O", 0.8846, 0.2252, 0.6549], ["O", 0.1486, 0.9328, 0.0563], ["Hf", 0.241, 0.7939, 0.9858], ["Hf", 0.5928, 0.0469, 0.5828], ["Ti", 0.4618, 0.7739, 0.6228], ["O", 0.9246, 0.6138, 0.4993], ["O", 0.262, 0.3056, 0.8013], ["Hf", 0.8642, 0.0736, 0.7513], ["Ti", 0.1653, 0.5952, 0.1843], ["O", 0.694, 0.4208, 0.9263], ["O", 0.6397, 0.6452, 0.8791], ["O", 0.3242, 0.2939, 0.5234], ["O", 0.8543, 0.6884, 0.9217], ["Ti", 0.4719, 0.2704, 0.4113], ["O", 0.9377, 0.0348, 0.086], ["Ti", 0.3793, 0.1737, 0.1008], ["Hf", 0.7289, 0.798, 0.8215], ["O", 0.1208, 0.8594, 0.8397], ["O", 0.7544, 0.1433, 0.8994], ["O", 0.4327, 0.551, 0.2516], ["O", 0.93, 0.9595, 0.6291], ["O", 0.4704, 0.3236, 0.0793], ["O", 0.5442, 0.2269, 0.5657], ["O", 0.1378, 0.0778, 0.2727], ["Hf", 0.9165, 0.8137, 0.526], ["O", 0.7232, 0.4682, 0.6636], ["O", 0.2203, 0.6008, 0.3484], ["Ti", 0.8979, 0.2034, 0.4944], ["O", 0.2698, 0.8512, 0.3487], ["O", 0.2101, 0.5678, 0.654], ["O", 0.0817, 0.6837, 0.0531], ["O", 0.7394, 0.7081, 0.1557], ["Hf", 0.1933, 0.2327, 0.3898], ["O", 0.7858, 0.7458, 0.6561], ["O", 0.2472, 0.4726, 0.115], ["O", 0.7531, 0.1099, 0.4842], ["O", 0.0368, 0.1152, 0.8532], ["Ti", 0.595, 0.475, 0.2846], ["O", 0.5815, 0.5273, 0.1114], ["O", 0.3508, 0.2471, 0.2851], ["O", 0.754, 0.7905, 0.4271], ["Hf", 0.7022, 0.1295, 0.2991], ["O", 0.0573, 0.1405, 0.4869], ["O", 0.4979, 0.906, 0.5168], ["Hf", 0.3089, 0.4999, 0.5089], ["O", 0.0102, 0.5329, 0.2533], ["O", 0.4055, 0.4557, 0.6805], ["Ti", 0.1543, 0.7386, 0.7073], ["O", 0.4096, 0.5127, 0.9114], ["O", 0.4034, 0.0318, 0.1778], ["O", 0.541, 0.0917, 0.3848], ["O", 0.8903, 0.3696, 0.4438], ["O", 0.6856, 0.1646, 0.1169], ["O", 0.7061, 0.9977, 0.7146], ["Hf", 0.6234, 0.2605, 0.9618], ["O", 0.5052, 0.8031, 0.2907], ["O", 0.567, 0.6376, 0.6372], ["O", 0.6674, 0.58, 0.3762], ["O", 0.2936, 0.7079, 0.1436], ["O", 0.3194, 0.7848, 0.6942], ["Ti", 0.4966, 0.9715, 0.8683], ["Ti", 0.2664, 0.4943, 0.8038], ["Ti", 0.036, 0.9671, 0.9441], ["Ti", 0.3665, 0.6985, 0.3158], ["O", 0.4834, 0.1245, 0.9635], ["O", 0.9751, 0.9014, 0.3779], ["Hf", 0.5845, 0.4977, 0.7766], ["Ti", 0.0162, 0.6115, 0.914], ["O", 0.7121, 0.955, 0.2227], ["Hf", 0.4101, 0.2575, 0.6971], ["O", 0.2858, 0.0643, 0.4513], ["Hf", 0.7332, 0.6044, 0.5496], ["O", 0.478, 0.4344, 0.43], ["O", 0.3918, 0.6661, 0.4817], ["Hf", 0.4101, 0.9677, 0.3481], ["O", 0.988, 0.2711, 0.0558], ["O", 0.6391, 0.9123, 0.9542], ["Ti", 0.4192, 0.4858, 0.0797], ["O", 0.2161, 0.6469, 0.8692], ["O", 0.1083, 0.8107, 0.5584], ["O", 0.0634, 0.3012, 0.2649], ["O", 0.2299, 0.1962, 0.036], ["O", 0.4573, 0.0754, 0.7223], ["O", 0.8724, 0.9269, 0.8922], ["Ti", 0.0114, 0.1484, 0.1935], ["O", 0.7802, 0.4345, 0.1882], ["O", 0.9274, 0.5009, 0.0219], ["O", 0.1438, 0.4113, 0.4656], ["Ti", 0.937, 0.4059, 0.1614], ["Ti", 0.9985, 0.4842, 0.4201], ["Hf", 0.1324, 0.955, 0.4288], ["O", 0.8804, 0.166, 0.2968], ["O", 0.3791, 0.8924, 0.935], ["O", 0.6156, 0.3012, 0.3124], ["O", 0.1049, 0.4523, 0.8761], ["O", 0.0134, 0.6672, 0.7526], ["Ti", 0.6801, 0.7936, 0.2786]]}, "run_times": ["r²SCAN and HSE06 on the channel's crystal in our DFT code (8 atoms): 322 s on 16 vCPUs (Intel Xeon).", "melt, quench and vibrations of the glass with PET-MAD, 6 runs (102 atoms): 2,140 to 2,190 s each on 4 vCPUs (AMD EPYC).", "r²SCAN relaxation of the glass in our DFT code, 6 runs (102 atoms): 198 to 529 s each on 16 vCPUs (AMD EPYC, Intel Xeon).", "levels of the glass in our DFT code, once with HSE06 and twice with dielectric-dependent PBE0, 6 runs (102 atoms): 435 to 1,007 s each on 16 vCPUs (AMD EPYC, Intel Xeon).", "melt and quench of the insulator on the channel with PET-MAD, 10 runs (238 atoms): 1,167 to 1,710 s each on 16 vCPUs (AMD EPYC).", "r²SCAN relaxation of the stack in our DFT code, 10 runs (238 atoms): 309 to 554 s each on 16 vCPUs (AMD EPYC, Intel Xeon)."]}